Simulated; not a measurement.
{"formula": "CaTe", "space_group": "Fm-3m", "property": "relaxed structure and ground state", "method": {"name": "r²SCANh", "program": "dft", "in_general": "The crystal is relaxed with density functional theory in a plane-wave PAW code, using r²SCANh, a hybrid of r²SCAN with a tenth of exact exchange, with spin. DFT starts from a learned potential's guess (PET-MAD or PET-OMat) where that lies near the starting structure, and from the starting structure too where the guess goes far. A few collinear magnetic orders are tried wherever a moment survives, and the relaxation keeps the starting symmetry unless such an order lowers it. All this is at 0 K, for perfectly ordered crystals, without zero-point energy, spin–orbit coupling, a Hubbard U or long-range dispersion forces. Here r²SCAN relaxes each crystal first and searches its magnetic orders. r²SCANh then relaxes it again on a coarser k-mesh, and its energy is corrected to the usual mesh by the change that r²SCAN shows between the two. That leaves an error of about 2 meV per atom in an insulator, and up to 20 in a metal. Where both functionals give a crystal no moments and a gap of over 0.15 eV, and r²SCAN shows that the coarser mesh displaces its structure, that is corrected in the same way.", "caveats": ["Spin–orbit coupling, which is left out, may narrow this gap. In our tests on 257 tellurides, pooled over methods from PBE and r²SCAN to hybrids and G₀W₀, it took 0.2 eV off the gap in the median, and up to 0.6."]}, "values": {"volume_Å3_per_atom": 32.48, "density_g_per_cm3": 4.29, "formation_energy_eV_per_atom": -1.973, "band_gap_eV": 2.48, "least_direct_gap_eV": 3.63, "magnetic_order": "none"}, "structure": {"cell": {"a": 6.381}, "sites": [["Ca", "4a", 0, 0, 0], ["Te", "4b", 0.5, 0.5, 0.5]], "relaxed_in": "r²SCANh", "starting_structure": "a measured one from the Crystallography Open Database", "before_relaxation": {"space_group": "Fm-3m", "cell": {"a": 6.345}, "sites": [["Ca", "4a", 0, 0, 0], ["Te", "4b", 0.5, 0.5, 0.5]]}}, "measured": ["Measured at an unlisted temperature: a = 6.345 Å (Wyckoff, Crystal Structures, volume 1, 1963; COD 9008608). The relaxed volume is 1.7% larger."], "notes_on_the_results": {"notes": ["Relaxed CaTe: space group Fm-3m, 2 atoms in the primitive cell, 32.48 Å³ per atom, 4.29 g/cm³", "Neighbours: Ca has 6 Te at 3.19 Å [CaTe₆ octahedron]. Te has 6 Ca at 3.19 Å.", "Formation energy: −1.973 eV per atom, from fcc Ca (space group Fm-3m) and trigonal Te (space group P3_121).", "Magnetism: no moments.", "r²SCAN had relaxed the crystal to 32.48 Å³ per atom.", "Band gap (r²SCANh): 2.48 eV, indirect, from Γ to X. The least direct gap is 3.63 eV, at X. Spin–orbit coupling, which is left out, may narrow this gap. In our tests on 257 tellurides, pooled over methods from PBE and r²SCAN to hybrids and G₀W₀, it took 0.2 eV off the gap in the median, and up to 0.6. On this structure r²SCAN's gap is 1.96 eV, and its least direct gap is 3.06 eV."]}, "run_times": {"this_calculation": ["r²SCAN single point, 4 runs (2 atoms): from 1 s (8×8×8 k-mesh) to 3 s (5×5×5 k-mesh, spin-polarised) on 4 vCPUs, summing to 6 s.", "r²SCAN relaxation (2 atoms, 5×5×5 k-mesh, 3 steps): 3 s on 4 vCPUs (Intel Xeon).", "r²SCANh relaxation (2 atoms, 4×4×4 k-mesh, 2 steps): 4 s on 16 vCPUs (AMD EPYC).", "r²SCAN single point with band energies, 4 runs (2 atoms, 5×5×5 k-mesh): from 1 s (bands at 47 k-points) to 1 s (bands at 4 k-points) on 4 vCPUs (AMD EPYC), summing to 4 s.", "r²SCANh single point with band energies (2 atoms, 5×5×5 k-mesh, bands at 1 k-point): 3 s on 16 vCPUs (AMD EPYC).", "Together these used 2.7 vCPU-minutes."]}}